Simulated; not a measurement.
{"series": "A free film of monoclinic (P2₁/c) ZrO2 with (001) faces, at its crystal's own lattice, with 2 × (H2O taken up) on each face of the cell", "what_changes": "the thickness", "about": "These values are gathered from the members' own records, and the series may have further members that aren't given here. A pair of members is compared in the methods that have both. The methods disagree on it if two put it in opposite orders, each by more than any stated margin, and it's otherwise too close to tell if one is within that margin. Signs are counted likewise. A percentage is null where the mean size is within the margin. Agreement between methods doesn't show that they're right.", "quantities": [{"quantity": "the mean surface energy of its two faces, against free H2O at 0 K, in J/m²", "methods_and_checks": ["Single points, in VASP unless another code is named, on r²SCAN+rVV10 structures that the learned potential PET-MAD searched, at 0 K with static nuclei. One-shot HSE06 is HSE06's energy and levels on r²SCAN+rVV10's orbitals, without self-consistency. r²SCAN+rVV10's adsorption energies of water, with no vibrations, against 10 heats measured on oxides' powders: 39% off on average (our mark is 25%), and 10 are too large in size; the changes between them are 59% off (mark 50%), and 26 of 33 go the right way. This missed our marks. r²SCAN+rVV10's adsorption energies of water and ammonia, with no vibrations, against 6 from thermal desorption off single faces of TiO2 and MgO: 24% off on average (our mark is 25%), and 5 are too large in size; the changes between them are 40% off (mark 50%), and 6 of 6 go the right way. This met our marks. r²SCAN+rVV10's surface energies with water, against 7 measured on powders: 62% off on average (our mark is 25%), and 0 are too large in size; the changes between them are 92% off (mark 50%), and 13 of 17 go the right way. This missed our marks. A search with twice the effort, from another seed, found a lower form, by over 0.02 J/m², in 3 of 34 films with an ending or moved ions that keep their phase. The largest gain was 0.09 J/m², or 8% of their mean surface energy. The records give the forms so found, but a film with no such start may have missed as much."], "members": [{"member": "2 layers", "note": "The bare film that its change counts from is only metastable, 0.43 J/m² over one that has left the phase, in r²SCAN+rVV10.", "r²SCAN+rVV10": -0.063, "r²SCAN": -0.093, "PBEsol": -0.136, "LDA": -0.386, "one-shot HSE06": 0.029, "HSE06": 0.024}, {"member": "4 layers", "r²SCAN+rVV10": -0.054, "r²SCAN": -0.094, "PBEsol": -0.134, "LDA": -0.381, "one-shot HSE06": 0.026, "HSE06": 0.021}, {"member": "6 layers", "r²SCAN+rVV10": -0.052, "r²SCAN": -0.093, "PBEsol": -0.137, "LDA": -0.388, "one-shot HSE06": 0.026, "HSE06": 0.021}, {"member": "8 layers", "r²SCAN+rVV10": -0.052, "r²SCAN": -0.094, "PBEsol": -0.137, "LDA": -0.388, "one-shot HSE06": 0.025, "HSE06": 0.019}], "agreement": {"margin": 0.02, "all methods": {"on_each_member's_sign": {"agree": 0, "disagree": 4}, "on_each_pair's_order": {"agree": 0, "disagree": 0, "too_close_to_tell": 6}}, "r²SCAN against r²SCAN+rVV10": {"on_each_member's_sign": {"agree": 4, "disagree": 0}, "on_each_pair's_order": {"agree": 0, "disagree": 0, "too_close_to_tell": 6}, "mean_difference": -0.0382, "mean_absolute_difference_as_percent_of_the_mean_size": 69.2, "mean_absolute_difference_in_changes_between_members_as_percent_of_their_mean_size": null}, "PBEsol against r²SCAN+rVV10": {"on_each_member's_sign": {"agree": 4, "disagree": 0}, "on_each_pair's_order": {"agree": 0, "disagree": 0, "too_close_to_tell": 6}, "mean_difference": -0.0808, "mean_absolute_difference_as_percent_of_the_mean_size": 146.2, "mean_absolute_difference_in_changes_between_members_as_percent_of_their_mean_size": null}, "LDA against r²SCAN+rVV10": {"on_each_member's_sign": {"agree": 4, "disagree": 0}, "on_each_pair's_order": {"agree": 0, "disagree": 0, "too_close_to_tell": 6}, "mean_difference": -0.331, "mean_absolute_difference_as_percent_of_the_mean_size": 598.2, "mean_absolute_difference_in_changes_between_members_as_percent_of_their_mean_size": null}, "one-shot HSE06 against r²SCAN+rVV10": {"on_each_member's_sign": {"agree": 0, "disagree": 4}, "on_each_pair's_order": {"agree": 0, "disagree": 0, "too_close_to_tell": 6}, "mean_difference": 0.0818, "mean_absolute_difference_as_percent_of_the_mean_size": 148.0, "mean_absolute_difference_in_changes_between_members_as_percent_of_their_mean_size": null}, "HSE06 against r²SCAN+rVV10": {"on_each_member's_sign": {"agree": 0, "disagree": 3, "too_close_to_tell": 1}, "on_each_pair's_order": {"agree": 0, "disagree": 0, "too_close_to_tell": 6}, "mean_difference": 0.0765, "mean_absolute_difference_as_percent_of_the_mean_size": 138.5, "mean_absolute_difference_in_changes_between_members_as_percent_of_their_mean_size": null}}}, {"quantity": "the film's energy over the compound's usual crystal, against free H2O at 0 K, in meV per cation", "methods_and_checks": ["Single points, in VASP unless another code is named, on r²SCAN+rVV10 structures that the learned potential PET-MAD searched, at 0 K with static nuclei. One-shot HSE06 is HSE06's energy and levels on r²SCAN+rVV10's orbitals, without self-consistency. r²SCAN+rVV10's adsorption energies of water, with no vibrations, against 10 heats measured on oxides' powders: 39% off on average (our mark is 25%), and 10 are too large in size; the changes between them are 59% off (mark 50%), and 26 of 33 go the right way. This missed our marks. r²SCAN+rVV10's adsorption energies of water and ammonia, with no vibrations, against 6 from thermal desorption off single faces of TiO2 and MgO: 24% off on average (our mark is 25%), and 5 are too large in size; the changes between them are 40% off (mark 50%), and 6 of 6 go the right way. This met our marks. r²SCAN+rVV10's surface energies with water, against 7 measured on powders: 62% off on average (our mark is 25%), and 0 are too large in size; the changes between them are 92% off (mark 50%), and 13 of 17 go the right way. This missed our marks. A search with twice the effort, from another seed, found a lower form, by over 0.02 J/m², in 3 of 34 films with an ending or moved ions that keep their phase. The largest gain was 0.09 J/m², or 8% of their mean surface energy. The records give the forms so found, but a film with no such start may have missed as much."], "members": [{"member": "2 layers", "note": "The bare film that its change counts from is only metastable, 0.43 J/m² over one that has left the phase, in r²SCAN+rVV10.", "r²SCAN+rVV10": -52.6, "r²SCAN": -78.0, "PBEsol": -113.5, "LDA": -323.1, "one-shot HSE06": 24.3, "HSE06": 19.9}, {"member": "4 layers", "r²SCAN+rVV10": -22.7, "r²SCAN": -39.6, "PBEsol": -56.3, "LDA": -159.4, "one-shot HSE06": 10.8, "HSE06": 8.6}, {"member": "6 layers", "r²SCAN+rVV10": -14.5, "r²SCAN": -26.0, "PBEsol": -38.2, "LDA": -108.4, "one-shot HSE06": 7.3, "HSE06": 5.9}, {"member": "8 layers", "r²SCAN+rVV10": -10.9, "r²SCAN": -19.7, "PBEsol": -28.7, "LDA": -81.2, "one-shot HSE06": 5.2, "HSE06": 4.1}], "agreement": {"margin": 3.0, "all methods": {"on_each_member's_sign": {"agree": 0, "disagree": 4}, "on_each_pair's_order": {"agree": 0, "disagree": 5, "too_close_to_tell": 1}}, "r²SCAN against r²SCAN+rVV10": {"on_each_member's_sign": {"agree": 4, "disagree": 0}, "on_each_pair's_order": {"agree": 6, "disagree": 0}, "mean_difference": -15.7, "mean_absolute_difference_as_percent_of_the_mean_size": 62.2, "mean_absolute_difference_in_changes_between_members_as_percent_of_their_mean_size": 41.4}, "PBEsol against r²SCAN+rVV10": {"on_each_member's_sign": {"agree": 4, "disagree": 0}, "on_each_pair's_order": {"agree": 6, "disagree": 0}, "mean_difference": -34.0, "mean_absolute_difference_as_percent_of_the_mean_size": 135.1, "mean_absolute_difference_in_changes_between_members_as_percent_of_their_mean_size": 104.4}, "LDA against r²SCAN+rVV10": {"on_each_member's_sign": {"agree": 4, "disagree": 0}, "on_each_pair's_order": {"agree": 6, "disagree": 0}, "mean_difference": -143.0, "mean_absolute_difference_as_percent_of_the_mean_size": 567.4, "mean_absolute_difference_in_changes_between_members_as_percent_of_their_mean_size": 482.7}, "one-shot HSE06 against r²SCAN+rVV10": {"on_each_member's_sign": {"agree": 0, "disagree": 4}, "on_each_pair's_order": {"agree": 0, "disagree": 5, "too_close_to_tell": 1}, "mean_difference": 37.1, "mean_absolute_difference_as_percent_of_the_mean_size": 147.3, "mean_absolute_difference_in_changes_between_members_as_percent_of_their_mean_size": 145.6}, "HSE06 against r²SCAN+rVV10": {"on_each_member's_sign": {"agree": 0, "disagree": 4}, "on_each_pair's_order": {"agree": 0, "disagree": 4, "too_close_to_tell": 2}, "mean_difference": 34.8, "mean_absolute_difference_as_percent_of_the_mean_size": 138.2, "mean_absolute_difference_in_changes_between_members_as_percent_of_their_mean_size": 137.6}}}, {"quantity": "the film's gap, in eV", "methods_and_checks": ["Single points, in VASP unless another code is named, on r²SCAN+rVV10 structures that the learned potential PET-MAD searched, at 0 K with static nuclei. One-shot HSE06 is HSE06's energy and levels on r²SCAN+rVV10's orbitals, without self-consistency. The crystals' ionisation energies in HSE06, one-shot or self-consistent, against 9 from photoemission on oxides and GaN: 7% off on average (our mark is 10%), and 3 are too large in size; the changes between them are 71% off (mark 50%), and 24 of 27 go the right way. This missed our marks. A search with twice the effort, from another seed, found a lower form, by over 0.02 J/m², in 3 of 34 films with an ending or moved ions that keep their phase. The largest gain was 0.09 J/m², or 8% of their mean surface energy. The records give the forms so found, but a film with no such start may have missed as much. With hydrogen on the faces, the levels depend on which of several nearly tied arrangements is lowest. In 33 of our first 94 watered films with several forms, those within 0.1 eV of each other differed by over 0.5 eV in the vacuum's step, and by up to 1.9 eV, or 30% of an ionisation energy. One-shot gaps are wider than self-consistent ones by 10% in TiO2, 32% in CeO2, and within 5% of them in our other compounds that had both."], "members": [{"member": "2 layers", "note": "The bare film that its change counts from is only metastable, 0.43 J/m² over one that has left the phase, in r²SCAN+rVV10.", "r²SCAN+rVV10": 4.42, "one-shot HSE06": 5.64, "HSE06": 5.56}, {"member": "4 layers", "r²SCAN+rVV10": 4.28, "one-shot HSE06": 5.48, "HSE06": 5.39}, {"member": "6 layers", "r²SCAN+rVV10": 4.23, "one-shot HSE06": 5.41, "HSE06": 5.32}, {"member": "8 layers", "r²SCAN+rVV10": 4.19, "one-shot HSE06": 5.37, "HSE06": 5.28}], "agreement": {"margin": 0.05, "all methods": {"on_each_member's_sign": {"agree": 4, "disagree": 0}, "on_each_pair's_order": {"agree": 4, "disagree": 0, "too_close_to_tell": 2}}, "one-shot HSE06 against r²SCAN+rVV10": {"on_each_member's_sign": {"agree": 4, "disagree": 0}, "on_each_pair's_order": {"agree": 4, "disagree": 0, "too_close_to_tell": 2}, "mean_difference": 1.19, "mean_absolute_difference_as_percent_of_the_mean_size": 27.9, "mean_absolute_difference_in_changes_between_members_as_percent_of_their_mean_size": 18.9}, "HSE06 against r²SCAN+rVV10": {"on_each_member's_sign": {"agree": 4, "disagree": 0}, "on_each_pair's_order": {"agree": 4, "disagree": 0, "too_close_to_tell": 2}, "mean_difference": 1.11, "mean_absolute_difference_as_percent_of_the_mean_size": 25.9, "mean_absolute_difference_in_changes_between_members_as_percent_of_their_mean_size": 23.0}}}, {"quantity": "the crystal's ionisation energy through the film's faces, as their mean, in eV", "methods_and_checks": ["Single points, in VASP unless another code is named, on r²SCAN+rVV10 structures that the learned potential PET-MAD searched, at 0 K with static nuclei. One-shot HSE06 is HSE06's energy and levels on r²SCAN+rVV10's orbitals, without self-consistency. The crystals' ionisation energies in HSE06, one-shot or self-consistent, against 9 from photoemission on oxides and GaN: 7% off on average (our mark is 10%), and 3 are too large in size; the changes between them are 71% off (mark 50%), and 24 of 27 go the right way. This missed our marks. A search with twice the effort, from another seed, found a lower form, by over 0.02 J/m², in 3 of 34 films with an ending or moved ions that keep their phase. The largest gain was 0.09 J/m², or 8% of their mean surface energy. The records give the forms so found, but a film with no such start may have missed as much. With hydrogen on the faces, the levels depend on which of several nearly tied arrangements is lowest. In 33 of our first 94 watered films with several forms, those within 0.1 eV of each other differed by over 0.5 eV in the vacuum's step, and by up to 1.9 eV, or 30% of an ionisation energy. One-shot gaps are wider than self-consistent ones by 10% in TiO2, 32% in CeO2, and within 5% of them in our other compounds that had both."], "members": [{"member": "2 layers", "note": "The bare film that its change counts from is only metastable, 0.43 J/m² over one that has left the phase, in r²SCAN+rVV10.", "r²SCAN+rVV10": 6.38, "one-shot HSE06": 7.12, "HSE06": 7.1}, {"member": "4 layers", "r²SCAN+rVV10": 6.39, "one-shot HSE06": 7.12, "HSE06": 7.1}, {"member": "6 layers", "r²SCAN+rVV10": 6.39, "one-shot HSE06": 7.12, "HSE06": 7.09}, {"member": "8 layers", "r²SCAN+rVV10": 6.4, "one-shot HSE06": 7.13, "HSE06": 7.1}], "agreement": {"margin": 0.05, "all methods": {"on_each_member's_sign": {"agree": 4, "disagree": 0}, "on_each_pair's_order": {"agree": 0, "disagree": 0, "too_close_to_tell": 6}}, "one-shot HSE06 against r²SCAN+rVV10": {"on_each_member's_sign": {"agree": 4, "disagree": 0}, "on_each_pair's_order": {"agree": 0, "disagree": 0, "too_close_to_tell": 6}, "mean_difference": 0.733, "mean_absolute_difference_as_percent_of_the_mean_size": 11.5, "mean_absolute_difference_in_changes_between_members_as_percent_of_their_mean_size": null}, "HSE06 against r²SCAN+rVV10": {"on_each_member's_sign": {"agree": 4, "disagree": 0}, "on_each_pair's_order": {"agree": 0, "disagree": 0, "too_close_to_tell": 6}, "mean_difference": 0.707, "mean_absolute_difference_as_percent_of_the_mean_size": 11.1, "mean_absolute_difference_in_changes_between_members_as_percent_of_their_mean_size": null}}}, {"quantity": "the energy of the change from the bare film, against free H2O at 0 K, in eV for each (H2O taken up)", "methods_and_checks": ["Single points, in VASP unless another code is named, on r²SCAN+rVV10 structures that the learned potential PET-MAD searched, at 0 K with static nuclei. One-shot HSE06 is HSE06's energy and levels on r²SCAN+rVV10's orbitals, without self-consistency. r²SCAN+rVV10's adsorption energies of water, with no vibrations, against 10 heats measured on oxides' powders: 39% off on average (our mark is 25%), and 10 are too large in size; the changes between them are 59% off (mark 50%), and 26 of 33 go the right way. This missed our marks. r²SCAN+rVV10's adsorption energies of water and ammonia, with no vibrations, against 6 from thermal desorption off single faces of TiO2 and MgO: 24% off on average (our mark is 25%), and 5 are too large in size; the changes between them are 40% off (mark 50%), and 6 of 6 go the right way. This met our marks. r²SCAN+rVV10's surface energies with water, against 7 measured on powders: 62% off on average (our mark is 25%), and 0 are too large in size; the changes between them are 92% off (mark 50%), and 13 of 17 go the right way. This missed our marks. A search with twice the effort, from another seed, found a lower form, by over 0.02 J/m², in 3 of 34 films with an ending or moved ions that keep their phase. The largest gain was 0.09 J/m², or 8% of their mean surface energy. The records give the forms so found, but a film with no such start may have missed as much."], "members": [{"member": "2 layers", "note": "The bare film that its change counts from is only metastable, 0.43 J/m² over one that has left the phase, in r²SCAN+rVV10.", "r²SCAN+rVV10": -1.746, "r²SCAN": -1.592, "PBEsol": -1.56, "LDA": -1.991, "one-shot HSE06": -1.398, "HSE06": -1.402}, {"member": "4 layers", "r²SCAN+rVV10": -1.547, "r²SCAN": -1.38, "PBEsol": -1.388, "LDA": -1.838, "one-shot HSE06": -1.193, "HSE06": -1.198}, {"member": "6 layers", "r²SCAN+rVV10": -1.573, "r²SCAN": -1.401, "PBEsol": -1.411, "LDA": -1.866, "one-shot HSE06": -1.214, "HSE06": -1.219}, {"member": "8 layers", "r²SCAN+rVV10": -1.579, "r²SCAN": -1.405, "PBEsol": -1.415, "LDA": -1.872, "one-shot HSE06": -1.219, "HSE06": -1.223}], "agreement": {"margin": 0.03, "all methods": {"on_each_member's_sign": {"agree": 4, "disagree": 0}, "on_each_pair's_order": {"agree": 3, "disagree": 0, "too_close_to_tell": 3}}, "r²SCAN against r²SCAN+rVV10": {"on_each_member's_sign": {"agree": 4, "disagree": 0}, "on_each_pair's_order": {"agree": 3, "disagree": 0, "too_close_to_tell": 3}, "mean_difference": 0.167, "mean_absolute_difference_as_percent_of_the_mean_size": 10.3, "mean_absolute_difference_in_changes_between_members_as_percent_of_their_mean_size": 10.8}, "PBEsol against r²SCAN+rVV10": {"on_each_member's_sign": {"agree": 4, "disagree": 0}, "on_each_pair's_order": {"agree": 3, "disagree": 0, "too_close_to_tell": 3}, "mean_difference": 0.168, "mean_absolute_difference_as_percent_of_the_mean_size": 10.4, "mean_absolute_difference_in_changes_between_members_as_percent_of_their_mean_size": 13.8}, "LDA against r²SCAN+rVV10": {"on_each_member's_sign": {"agree": 4, "disagree": 0}, "on_each_pair's_order": {"agree": 4, "disagree": 0, "too_close_to_tell": 2}, "mean_difference": -0.281, "mean_absolute_difference_as_percent_of_the_mean_size": 17.4, "mean_absolute_difference_in_changes_between_members_as_percent_of_their_mean_size": 24.2}, "one-shot HSE06 against r²SCAN+rVV10": {"on_each_member's_sign": {"agree": 4, "disagree": 0}, "on_each_pair's_order": {"agree": 3, "disagree": 0, "too_close_to_tell": 3}, "mean_difference": 0.355, "mean_absolute_difference_as_percent_of_the_mean_size": 22.0, "mean_absolute_difference_in_changes_between_members_as_percent_of_their_mean_size": 6.8}, "HSE06 against r²SCAN+rVV10": {"on_each_member's_sign": {"agree": 4, "disagree": 0}, "on_each_pair's_order": {"agree": 3, "disagree": 0, "too_close_to_tell": 3}, "mean_difference": 0.351, "mean_absolute_difference_as_percent_of_the_mean_size": 21.8, "mean_absolute_difference_in_changes_between_members_as_percent_of_their_mean_size": 6.8}}}, {"quantity": "the mean surface stress, in N/m", "methods_and_checks": ["Single points, in VASP unless another code is named, on r²SCAN+rVV10 structures that the learned potential PET-MAD searched, at 0 K with static nuclei. One-shot HSE06 is HSE06's energy and levels on r²SCAN+rVV10's orbitals, without self-consistency. It hasn't been checked against measurements. A search with twice the effort, from another seed, found a lower form, by over 0.02 J/m², in 3 of 34 films with an ending or moved ions that keep their phase. The largest gain was 0.09 J/m², or 8% of their mean surface energy. The records give the forms so found, but a film with no such start may have missed as much."], "members": [{"member": "2 layers", "note": "The bare film that its change counts from is only metastable, 0.43 J/m² over one that has left the phase, in r²SCAN+rVV10.", "r²SCAN+rVV10": 0.71}, {"member": "4 layers", "r²SCAN+rVV10": 0.76}, {"member": "6 layers", "r²SCAN+rVV10": 0.62}, {"member": "8 layers", "r²SCAN+rVV10": 0.64}]}]}